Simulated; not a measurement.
{"formula": "CaFeGe2O6", "space_group": "C2/c", "property": "magnetic ground state among collinear orders", "method": {"name": "r²SCAN+U (U = 2.5 eV on Fe)", "program": "dft", "known_error": "On oxides and halides with a U in our tests, it told rightly whether a magnet has a net moment or is an antiferromagnet in 158 of 184, missed measured ordered moments by 0.3 μB on average, and gave an order to 10 of 11 that really have none."}, "notes": ["The moments are spins alone, and a site's is that within a sphere whose radius is about 0.4 of its atom's shortest bond.", "A label such as O1 counts that element's sites, in the structure's order.", "In our tests on oxides, the gap in r²SCAN with a U missed measured ones by 0.5 eV on average, and was about as often too wide as too narrow."], "caution": "Some of these results are doubtful; see the notes after them.", "values": {"magnetic_order": "antiferromagnetic", "kind_of_order_is_decided_in_this_method": true, "net_moment_μB_per_formula_unit": 0.0, "site_moments_μB": {"Fe": [3.48, -3.48], "O1": [0.04, -0.04]}, "list_of_orders": [{"order": "the ground state's order (spins opposed in none of the Fe–Fe pairs at 3.15 Å, all at 5.94 Å and all at 6.82 Å)", "energy_meV_per_magnetic_atom": -2.6}, {"order": "spins opposed in none of the Fe–Fe pairs at 3.15 Å, half at 5.94 Å and half at 6.82 Å", "energy_meV_per_magnetic_atom": -1.3}, {"order": "parallel spins", "energy_meV_per_magnetic_atom": 0}, {"order": "spins opposed in half of the Fe–Fe pairs at 3.15 Å, all at 5.94 Å and half at 6.82 Å", "energy_meV_per_magnetic_atom": 1.4}, {"order": "spins opposed in all of the Fe–Fe pairs at 3.15 Å, all at 5.94 Å and none at 6.82 Å", "energy_meV_per_magnetic_atom": 4.9}]}, "structure": {"cell": {"a": 10.188, "b": 9.056, "c": 5.434, "beta": 103.83}, "sites": [["Ca", "4e", 0, 0.1948, 0.25], ["Fe", "4e", 0, 0.588, 0.25], ["Ge", "8f", 0.2139, 0.0985, 0.7714], ["O", "8f", 0.1116, 0.4053, 0.142], ["O", "8f", 0.1323, 0.258, 0.652], ["O", "8f", 0.1427, 0.0332, 0.0234]], "relaxed_in": "r²SCAN+U (U = 2.5 eV on Fe)", "starting_structure": "a calculated one from the Materials Project"}, "ground_state": {"method": "r²SCAN+U", "program": "dft", "energy_above_hull_meV_per_atom": 6}, "notes_on_the_results": {"notes": ["By their coarse meshes of k-points, the list's energies can be several meV off.", "Spins are parallel out to 5.43 Å, and opposed in all of the Fe–Fe pairs at 5.94 Å and in all at 6.82 Å. The spins form alternating (100) layers, 4.9 Å apart.", "This is the lowest state found from 11 collinear starts. The list's distances and energies, per Fe, are from rougher runs with fewer k-points, on the structure relaxed from parallel spins. With the full k-points, and relaxed only where that promised a gain, this state lies 2.6 meV per Fe below parallel spins. The list leaves out further states, from +2.0 up.", "The electrons with a U may settle in several states, and this is the lowest that a search found in this cell."]}}